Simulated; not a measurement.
{"formula": "Sc3Co2Cd", "space_group": "P4/mmm", "property": "relaxed structure and formation energy", "method": {"name": "r²SCAN", "program": "dft", "known_error": "On magnetic metals in our tests, it missed measured formation enthalpies by 0.08 eV per atom and volumes by 2% on average. Its competing phases and elements may have used any of our builds. Put on one zero, their energies agreed within 0.13 meV per atom in nine of ten, but about one magnetic run in fifty ended in another state."}, "notes": ["A learned potential took the relaxation's first steps, and DFT finished it. No distortion of lower symmetry was looked for, except any that an order of spins or orbitals brings, so the crystal may be unstable against one.", "The hull is built from a list of measured and predicted phases of these elements, in the same method. Most of those were relaxed by a learned potential and then loosely by DFT, which in a few left the potential's cell as it was.", "In our tests the cohesive energies of 22 transition metals missed by 0.4 eV per atom on average, and a compound carries its elements' errors in proportion.", "The states at the Fermi level are averaged over about 0.1 eV.", "A label such as Sc1 counts that element's sites, in the structure's order.", "The formation energy is relative to hcp Sc (ferromagnetic in r²SCAN, unlike the real metal; the moments lower that metal by about 40 meV per Sc atom), ferromagnetic fcc Co (lower in r²SCAN than its usual form) and hcp Cd.", "Our list of phases has no other structure of this formula, so none was compared.", "r²SCAN puts the magnetic metals Cr, Fe and Co too low in energy beside many of their compounds, so one that has been made can seem unstable, most of all where that element is among its competing phases. In our tests, the formation energies of CoSb, Co₂P, Zr₂Co, HfCo₂, FeGe, FeSi and Cr₃Si lay about 0.1 to 0.2 eV per atom above measured ones, but those of Pt's alloys with Cr or Fe (CrPt₃, FePt, FePt₃ and Fe₃Pt) lay about as far below.", "r²SCAN can give a metal moments that are too large, or that the real one lacks, and can choose the wrong order."], "values": {"formation_energy_eV_per_atom": -0.338, "energy_above_hull_meV_per_atom": 0, "cohesive_energy_eV_per_atom": 4.11, "band_gap_eV": 0.0, "states_at_fermi_level_per_eV_per_atom": 0.45, "unenhanced_sommerfeld_coefficient_mJ_per_K2_per_mol_of_atoms": 1.06, "density_g_per_cm3": 5.7, "volume_Å3_per_atom": 17.71, "magnetic_order": "antiferromagnetic", "kind_of_order_is_decided_in_this_method": true, "net_moment_μB_per_formula_unit": 0.0, "dimensions_of_bonding": 3, "is_polar": false, "nearest_neighbours_Å": {"Sc–Co": 2.7, "Sc–Cd": 3.1}, "neighbours": {"Sc1": "8 Co at 2.78 Å and 6 Sc (2 at 3.07 and 4 at 3.20 Å)", "Sc2": "4 Co at 2.70 Å, 5 Sc (1 at 3.07 and 4 at 3.20 Å) and 4 Cd at 3.10 Å", "Co": "8 Sc (4 at 2.70 and 4 at 2.78 Å) and 5 Co (4 at 3.20 and 1 at 3.22 Å)", "Cd": "8 Sc at 3.10 Å and 4 Cd at 3.20 Å"}, "shortest_distances_of_other_pairs_Å": {"Co–Cd": 3.58}, "lowest_mixture_of_other_formulas": [{"formula": "Sc4Co3Cd", "space_group": "P4/mmm", "share_of_atoms": 0.667, "formation_energy_eV_per_atom": -0.326, "structure_is_by_analogy": true}, {"formula": "Sc2CoCd", "space_group": "P4/mmm", "share_of_atoms": 0.333, "formation_energy_eV_per_atom": -0.352, "structure_is_from": "Alexandria"}], "energy_above_that_mixture_meV_per_atom": -3}, "structure": {"cell": {"a": 3.2, "c": 10.381}, "sites": [["Sc", "1a", 0, 0, 0], ["Sc", "2g", 0, 0, 0.296], ["Co", "2h", 0.5, 0.5, 0.1549], ["Cd", "1d", 0.5, 0.5, 0.5]], "relaxed_in": "r²SCAN", "before_relaxation": {"source": "a calculated one, made by putting other elements into a structure from the Materials Project or the Crystallography Open Database and relaxing it with the learned potential PET-OMat", "space_group": "P4/mmm", "cell": {"a": 3.16, "c": 10.603}, "sites": [["Sc", "1a", 0, 0, 0], ["Sc", "2g", 0, 0, 0.2904], ["Co", "2h", 0.5, 0.5, 0.1513], ["Cd", "1d", 0.5, 0.5, 0.5]]}}, "notes_on_the_results": {"notes": ["The relaxed crystal is itself among the listed phases, one from OQMD."]}, "run_times": {"relaxation_and_ground_state": ["r²SCAN single point, 2 runs (6 atoms, spin-polarised): 7 s (100 k-points) and 17 s (432 k-points, light settings) on 4 vCPUs (AMD EPYC).", "r²SCAN relaxation, 4 runs (spin-polarised): from 15 s (6 atoms, 392 k-points, 6 steps) to 5.3 min (12 atoms, 180 k-points, 6 steps) on 4 vCPUs, summing to 7.6 min.", "r²SCAN single point, 19 runs: from 6 s (6 atoms, 432 k-points, light settings) to 2.3 min (24 atoms, 128 k-points, spin-polarised, light settings) on 4 vCPUs, summing to 8.1 min.", "r²SCAN single point with band energies (12 atoms, 484 k-points, bands at 126 k-points, spin-polarised): 48 s on 4 vCPUs (AMD EPYC).", "Together these used 67 vCPU-minutes."]}}